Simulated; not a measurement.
{"formula": "Mg16TaAl12", "space_group": "I-43m", "property": "optical response and colour of a metal", "method": {"name": "r²SCAN", "program": "dft", "known_error": "In our tests on 21 metals, its reflectance near 633 nm missed the measured one by 4 percentage points in the median, but by 19 to 28 in copper, TiN and AuAl₂, and in an earlier test by 38 in VN."}, "notes": ["The spectrum is that of independent particles, without local fields or spin–orbit coupling. The free electrons' damping isn't calculated, but taken as 0.1 eV. The transitions between bands are smeared by 0.1 eV, and their lifetimes, which would smooth peaks and dips, are left out.", "A reflectance is a flat surface's at normal incidence, and the colour is that of its mirror reflection in daylight. They and ε are means over polarisations. The film is free-standing and has that mean ε, and the sunlight is AM1.5G. The sphere is far smaller than the wavelength, and a value for a range is a mean over photon energy.", "The lowest plasmon is taken as the first energy at which ε₁ rises through zero with an ε₂ under 2, or under 5 if that zero is sharp. The strongest peak of energy loss can lie far higher. Over 8 eV ε₁ often grazes zero, so the plasmon can be many eV wide, and another zero could have counted. Its energy hasn't been tested against measurement."], "caution": "The crystal's structure or ground state is in some doubt; see the notes after the results.", "structure": {"cell": {"a": 10.366}, "sites": [["Mg", "8c", 0.1715, 0.1715, 0.1715], ["Mg", "24g", 0.1432, 0.1432, 0.46], ["Ta", "2a", 0, 0, 0], ["Al", "24g", 0.0889, 0.0889, 0.7275]], "relaxed_in": "r²SCAN", "starting_structure": "a calculated one from the Alexandria database"}, "values": {"unscreened_plasma_energy_of_free_electrons_eV": 3.26, "lowest_plasmon_eV": 13.53, "interband_onset_eV": null, "reflectance_percent": {"450 nm": 79, "550 nm": 80, "633 nm": 78, "650 nm": 78}, "permittivity_at_633_nm": {"ε1": -29, "ε2": 35}, "interband_ε2": {"0.5 eV": 169, "0.75 eV": 106, "1 eV": 64, "1.25 eV": 70, "1.5 eV": 56, "2 eV": 33, "3 eV": 11, "5 eV": 2.1}, "plasmonic_quality_−ε1/ε2_at_633_nm": 0.84, "colour_CIELAB": {"L*": 92, "a*": -1, "b*": 1, "C*": 1}, "sunlight_absorbed_by_an_opaque_piece_percent": 22, "daylight_through_a_10_nm_film_percent": 11, "absorption_of_a_small_sphere_in_water_um2_per_um3": {"400 to 700 nm": 6.9, "700 to 1350 nm": 2.1}, "mean_interband_ε2_from_800_to_2500_nm": 86}, "ground_state": {"method": "r²SCAN", "program": "dft", "energy_above_hull_meV_per_atom": 69, "magnetic_order": "none"}, "notes_on_the_results": {"notes": ["With the transitions between bands, the lowest plasmon lies at 13.53 eV, where the mean ε₁ rises through zero and ε₂, with the free electrons' part, is 0.08.", "The mean ε₂ of the transitions between bands is already over 1 at 0.3 eV, the lowest energy that is looked at, so no onset is given. A clear window, in which it stays under 1 just above the plasmon, is looked for only where the plasmon lies under 5 eV.", "The absorption of a small sphere of it in water has no strong, clear peak between 0.5 and 5 eV, but rises to 83 μm² per μm³ by 5 eV. The sphere's plasmon needs ε₁ near −3.5 and a small ε₂.", "The remaining notes are on the crystal's structure and ground state.", "Learned potentials relaxed some other structures of this formula and put them higher, and DFT didn't calculate them, so one may still be lower."]}, "run_times": {"this_property": ["r²SCAN single point with independent-particle optics (29 atoms, 5×5×5 k-mesh, 273 bands, k·p interpolation between the k-points): 4.1 min on 4 vCPUs (Intel Xeon)."]}}